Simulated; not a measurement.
{"material": "amorphous Si₅₃C₃₀H₁₀N₇ at 2.502 g/cm³", "family": "covalent amorphous films", "design": {"base": "Si", "second": "H", "second_percent": 10, "third": "N", "third_percent": 7, "fourth": "C", "fourth_percent": 30, "packing": 100}, "nominal_atomic_percent": {"C": 30.0, "H": 10.0, "N": 7.0, "Si": 53.0}, "method": "One cell of this glass, which learned potentials quenched from the melt and DFT then relaxed. One cell's values scatter about the glass's. Springs hindered gas molecules from forming while it was hot, and where there is Si they also hinder any O from bonding to C or H. The density is an input. So fast a quench leaves far more dangling bonds than a real film has, and the composition may really crystallise or unmix. VASP then calculated the cells in r²SCAN+rVV10 at one k-point, without spin. A cell counts as relaxed if no force is over 0.15 eV/Å. A learned potential proposes how the ions follow a strain or a field, and directions in which it slides are pinned. That can leave one cell's modulus a fifth too high. The moduli are Voigt's averages, an upper bound. Neighbours are counted within 0.4 Å of the sum of their covalent radii but not across four-membered rings, and their means are over the atoms other than hydrogen. The mean bond length averages each kind of bond's median, and leaves out bonds to hydrogen. The formation energy is from the elements' crystals and molecules, whose runs had their own cutoff and k-meshes, with no correction. The electrons' responses are plain r²SCAN's. The spectrum is of independent electrons on a finer mesh, with the empty bands raised by HSE06's shift. The index is at 633 nm, from ε∞ in a finite field, with that spectrum's dispersion. A defect's absorption can pull a cell's index below √ε∞.", "check_against_measurements": {"summary": "Against measurements on deposited films, at their measured densities, this method's mean error, and its root-mean-square error in a change, were: Young's modulus 15% high and 31% (9 cases, and 4 with no value); index 31% high and 76% (10 cases, and 7 with no value); dielectric constant κ 4% low and 23% (13 cases, and 1 with no value). Over amorphous materials of all sorts, they were 1% high and 2% for 50 bond lengths, and 1% high and 13% for 53 coordination numbers. The index did no better than predicting no change. No formation energy or thermal conductivity was compared.", "properties": {"Young's modulus": {"bar": "missed, with an error in a change of 31%, against a bar of 22% and 143% for predicting no change", "least_change_taken_as_resolved": "37%"}, "dielectric constant κ": {"bar": "missed, with an error in a change of 23%, against a bar of 15% and 40% for predicting no change", "least_change_taken_as_resolved": "27%"}, "mean bond length": {"bar": "missed, with an error in a change of 2.7% among films, against a bar of 2% and 22% for predicting no change", "least_change_taken_as_resolved": "4%"}, "mean coordination number": {"bar": "missed, with an error in a change of 13% (15% among films), against a bar of 10% and 69% for predicting no change", "least_change_taken_as_resolved": "17%"}}, "failed": {"refractive index": "an error in a change of 76%, against a bar of 3.5% and 18% for predicting no change"}}, "atoms_in_the_cell": {"C": 32, "H": 11, "N": 7, "Si": 56}, "density_g_per_cm3": 2.502, "youngs_modulus_gpa": 173.841, "mean_coordination": 3.863, "mean_bond_length_angstrom": 1.999, "formation_energy_ev_per_atom": 0.07, "pressure_gpa": -0.73, "bulk_modulus_gpa": 105.496, "shear_modulus_gpa": 70.935, "failures": [], "structure_from_the_learned_potential": {"cubic_cell_side_angstrom": 11.11, "positions_angstrom": {"C": [[6.696, 9.403, 0.979], [8.878, 4.776, 2.298], [0.188, 2.077, 10.492], [10.904, 1.389, 4.279], [3.509, 9.92, 1.718], [10.358, 10.057, 6.774], [6.627, 2.828, 2.767], [7.144, 10.765, 9.24], [2.32, 7.385, 0.219], [5.301, 8.68, 3.829], [0.749, 3.94, 2.85], [2.546, 4.285, 0.55], [4.117, 9.607, 10.216], [10.683, 8.776, 6.087], [0.051, 6.933, 2.543], [10.969, 5.344, 0.243], [1.893, 1.59, 1.854], [3.681, 3.742, 3.633], [5.102, 1.937, 0.356], [0.138, 8.584, 4.729], [8.112, 2.294, 10.533], [7.537, 3.425, 11.065], [4.403, 0.814, 3.685], [9.636, 1.73, 1.957], [5.422, 0.824, 1.012], [6.02, 5.722, 3.351], [7.01, 10.856, 3.728], [8.374, 11.032, 4.327], [0.008, 5.883, 5.74], [7.073, 6.312, 0.916], [9.659, 5.59, 10.578], [8.3, 7.942, 3.373]], "H": [[7.488, 6.866, 8.242], [0.81, 4.076, 3.937], [8.144, 7.895, 4.463], [4.02, 10.334, 9.411], [4.591, 1.928, 10.507], [2.74, 1.135, 10.335], [8.739, 5.546, 4.658], [10.04, 9.813, 7.801], [3.483, 7.375, 2.353], [6.129, 2.211, 8.712], [3.603, 2.435, 7.912]], "N": [[10.707, 8.201, 11.095], [1.197, 10.378, 0.091], [1.898, 10.831, 3.971], [8.219, 8.332, 10.211], [10.096, 6.894, 8.43], [9.5, 10.838, 10.922], [10.316, 9.913, 2.26]], "Si": [[0.774, 6.823, 4.263], [3.221, 4.331, 9.866], [9.046, 1.931, 7.398], [9.864, 5.145, 8.758], [9.654, 4.765, 5.537], [5.453, 5.592, 1.514], [10.155, 8.42, 3.154], [3.487, 2.16, 4.725], [5.63, 3.988, 3.902], [6.811, 7.822, 0.004], [7.303, 1.404, 9.148], [6.877, 10.026, 7.616], [5.045, 10.196, 0.626], [2.703, 9.489, 6.839], [3.143, 5.979, 1.282], [10.717, 9.845, 0.541], [2.838, 7.135, 7.403], [9.78, 0.239, 3.19], [1.559, 0.996, 0.099], [7.723, 6.236, 2.719], [0.877, 11.083, 7.16], [6.019, 1.093, 2.791], [3.63, 8.68, 3.041], [0.233, 2.165, 2.665], [0.965, 4.06, 8.298], [6.916, 9.17, 2.828], [5.35, 10.468, 4.602], [4.819, 10.806, 6.804], [7.979, 10.011, 10.61], [5.033, 6.884, 4.419], [4.974, 7.989, 9.726], [8.671, 10.883, 6.135], [0.904, 3.947, 10.758], [4.993, 6.323, 6.656], [9.623, 1.476, 0.119], [4.542, 2.131, 6.797], [5.934, 4.056, 6.371], [0.129, 1.874, 8.519], [6.352, 7.743, 7.85], [2.922, 0.264, 2.706], [3.077, 6.678, 9.716], [9.608, 7.403, 10.044], [1.928, 9.259, 4.598], [2.612, 9.293, 0.223], [2.47, 3.392, 2.153], [10.662, 7.231, 6.888], [5.997, 3.397, 0.997], [8.278, 4.99, 0.487], [9.561, 2.47, 5.011], [10.672, 5.167, 2.121], [0.608, 7.019, 0.734], [8.497, 3.008, 2.879], [8.233, 4.165, 7.308], [1.384, 0.963, 5.072], [2.982, 5.546, 4.018], [1.72, 5.32, 6.354]]}}, "structure_relaxed_by_dft": {"cubic_cell_side_angstrom": 11.11, "positions_angstrom": {"C": [[6.717, 9.409, 0.978], [8.918, 4.785, 2.344], [0.221, 2.111, 10.462], [10.908, 1.396, 4.259], [3.504, 9.861, 1.707], [10.366, 10.092, 6.784], [6.626, 2.847, 2.721], [7.117, 10.75, 9.254], [2.3, 7.464, 0.09], [5.239, 8.63, 3.793], [0.779, 3.94, 2.843], [2.566, 4.34, 0.559], [4.149, 9.657, 10.192], [10.657, 8.792, 6.098], [0.111, 6.96, 2.532], [10.988, 5.353, 0.246], [1.917, 1.601, 1.835], [3.676, 3.782, 3.657], [5.021, 1.938, 0.363], [0.135, 8.578, 4.738], [8.11, 2.306, 10.538], [7.542, 3.419, 11.093], [4.402, 0.819, 3.678], [9.637, 1.742, 1.936], [5.411, 0.828, 1.013], [6.017, 5.718, 3.367], [6.986, 10.836, 3.705], [8.373, 11.004, 4.322], [11.105, 5.882, 5.743], [7.083, 6.298, 0.944], [9.648, 5.599, 10.601], [8.311, 7.94, 3.374]], "H": [[7.527, 6.802, 8.379], [0.788, 4.037, 3.94], [8.187, 7.913, 4.476], [4.124, 10.386, 9.378], [4.47, 1.903, 10.535], [2.763, 1.133, 10.298], [8.703, 5.571, 4.711], [10.036, 9.857, 7.817], [3.256, 7.182, 2.436], [6.081, 2.22, 8.749], [3.556, 2.376, 7.921]], "N": [[10.701, 8.22, 11.094], [1.198, 10.407, 0.058], [1.91, 10.81, 3.959], [8.218, 8.334, 10.23], [10.086, 6.883, 8.438], [9.504, 10.867, 10.906], [10.332, 9.925, 2.244]], "Si": [[0.814, 6.795, 4.261], [3.348, 4.343, 9.876], [9.015, 1.915, 7.383], [9.809, 5.151, 8.782], [9.639, 4.751, 5.544], [5.48, 5.578, 1.532], [10.17, 8.436, 3.16], [3.485, 2.156, 4.718], [5.638, 3.98, 3.899], [6.815, 7.811, 0.028], [7.235, 1.388, 9.188], [6.885, 10.003, 7.62], [5.059, 10.204, 0.63], [2.688, 9.513, 6.848], [3.299, 6.062, 0.838], [10.719, 9.867, 0.529], [2.891, 7.155, 7.345], [9.764, 0.235, 3.187], [1.584, 1.021, 0.075], [7.743, 6.235, 2.758], [0.873, 11.104, 7.148], [6.018, 1.1, 2.777], [3.556, 8.586, 3.013], [0.241, 2.162, 2.643], [0.918, 4.059, 8.31], [6.909, 9.152, 2.826], [5.314, 10.444, 4.56], [4.82, 10.766, 6.771], [7.98, 10.016, 10.633], [5.044, 6.847, 4.47], [5.01, 8.023, 9.714], [8.673, 10.845, 6.112], [0.924, 3.986, 10.717], [5.077, 6.325, 6.697], [9.664, 1.51, 0.094], [4.522, 2.101, 6.813], [5.936, 4.022, 6.388], [0.109, 1.873, 8.487], [6.447, 7.71, 7.908], [2.935, 0.244, 2.689], [3.106, 6.749, 9.612], [9.61, 7.41, 10.046], [1.894, 9.239, 4.598], [2.62, 9.346, 0.159], [2.486, 3.412, 2.164], [10.532, 7.249, 6.854], [5.941, 3.382, 0.961], [8.315, 4.976, 0.557], [9.552, 2.465, 5.007], [10.707, 5.181, 2.132], [0.621, 7.042, 0.711], [8.505, 3.003, 2.876], [8.218, 4.167, 7.328], [1.39, 0.963, 5.046], [2.991, 5.463, 4.46], [1.656, 5.347, 6.459]]}}, "run_times": ["melt and quenches on learned NEPs in LAMMPS, and an anneal on PET-MAD-S 1.6, 6 runs (106 to 107 atoms): 2,762 to 3,677 s each on 4 vCPUs (AMD EPYC, Intel Xeon).", "r²SCAN+rVV10 relaxation in VASP, 6 runs (106 to 107 atoms): 280 to 1,981 s each on 16 vCPUs (AMD EPYC, Intel Xeon).", "r²SCAN response to a field in VASP, 4 runs (106 to 107 atoms): 564 to 1,908 s each on 16 vCPUs (AMD EPYC, Intel Xeon).", "r²SCAN+rVV10 force constants in VASP, 4 runs (106 to 107 atoms): 438 to 583 s each on 16 vCPUs (AMD EPYC, Intel Xeon).", "r²SCAN+rVV10 elastic constants in VASP, 6 runs (106 to 107 atoms): 689 to 986 s each on 16 vCPUs (AMD EPYC, Intel Xeon).", "HSE06 levels in VASP, 4 runs (106 to 107 atoms): 87 to 184 s each on 16 vCPUs (AMD EPYC, Intel Xeon).", "r²SCAN optical spectrum in VASP, 4 runs (106 to 107 atoms): 283 to 524 s each on 16 vCPUs (AMD EPYC, Intel Xeon)."]}